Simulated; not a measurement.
{"formula": "Tl2InPaS5", "space_group": "Cmc2_1", "property": "electric field gradients and quadrupole couplings", "method": {"name": "r²SCAN+rVV10", "program": "dft", "known_error": "In our tests on 74 crystals, 83 quadrupole couplings of various elements lay typically 10% from the measured ones, and within 25% four times in five, though small ones can be far off."}, "notes": ["The gradients are for atoms at rest. Vzz is the tensor's principal value of largest size. A coupling is the size of eQVzz/h, for the isotope's tabulated quadrupole moment Q (Stone, IAEA, INDC(NDS)-0833, 2021). A site's number counts its element's sites in the structure's order. The gradients are calculated with harder PAW data than usual, which can change the gradients at elements other than Pa by about a tenth.", "Spin–orbit coupling is left out, which can move the gradients at and beside Tl, In and Pa. In our tests it moved some heavy elements' by next to nothing, and Bi's in Bi₂Se₃ by over half.", "The remaining notes are on the crystal's structure and ground state.", "Few compounds of Pa have been made, so a missing competing phase is likelier than usual.", "Without spin–orbit coupling, a narrow gap in r²SCAN+rVV10 of a compound of Sb, Te, Hg or Tl can be too wide as well as too narrow.", "With spin–orbit coupling a gap in r²SCAN+rVV10 is usually too narrow, so it needn't be nearer the real one than the gap without."], "caution": "The crystal's structure or ground state is in some doubt; see the notes after the results.", "structure": {"cell": {"a": 4.014, "b": 17.386, "c": 13.77}, "sites": [["Tl", "4a", 0, 0.1057, 0], ["Tl", "4a", 0, 0.134, 0.4036], ["In", "4a", 0, 0.4968, 0.2441], ["Pa", "4a", 0, 0.2128, 0.6898], ["S", "4a", 0, 0.053, 0.6539], ["S", "4a", 0, 0.286, 0.0665], ["S", "4a", 0, 0.3096, 0.3115], ["S", "4a", 0, 0.3601, 0.6968], ["S", "4a", 0, 0.494, 0.917]], "relaxed_in": "r²SCAN+rVV10", "starting_structure": "a calculated one from the Alexandria database"}, "values": {"sites": {"Tl1": {"Vzz_1e21_V_per_m2": 17.5, "asymmetry": 0.61}, "Tl2": {"Vzz_1e21_V_per_m2": 17.4, "asymmetry": 0.47}, "In": {"Vzz_1e21_V_per_m2": -13.9, "asymmetry": 0.65, "isotope": "115In", "quadrupole_coupling_size_MHz": 259, "highest_NQR_line_MHz": 41.7}, "Pa": {"Vzz_1e21_V_per_m2": -27.2, "asymmetry": 0.38, "Vzz_axis": "along a"}, "S1": {"Vzz_1e21_V_per_m2": -7.46, "asymmetry": 0.74, "isotope": "33S", "quadrupole_coupling_size_MHz": 12.5, "highest_NQR_line_MHz": 6.81}, "S2": {"Vzz_1e21_V_per_m2": -0.58, "asymmetry": 0.52, "isotope": "33S", "quadrupole_coupling_size_MHz": 0.979, "highest_NQR_line_MHz": 0.511}, "S3": {"Vzz_1e21_V_per_m2": 1.27, "asymmetry": 0.69, "isotope": "33S", "quadrupole_coupling_size_MHz": 2.14, "highest_NQR_line_MHz": 1.15}, "S4": {"Vzz_1e21_V_per_m2": 3.77, "asymmetry": 0.69, "isotope": "33S", "quadrupole_coupling_size_MHz": 6.33, "highest_NQR_line_MHz": 3.4}, "S5": {"Vzz_1e21_V_per_m2": 11.1, "asymmetry": 0.0, "isotope": "33S", "quadrupole_coupling_size_MHz": 18.5, "highest_NQR_line_MHz": 9.27}}}, "ground_state": {"method": "r²SCAN+rVV10", "program": "dft", "energy_above_hull_meV_per_atom": 41, "magnetic_order": "none"}, "notes_on_the_results": {"notes": ["The remaining notes are on the crystal's structure and ground state.", "The crystal's relaxation moved far from the starting structure."]}, "run_times": {"this_property": ["r²SCAN+rVV10 single point with electric field gradients (18 atoms, 96 k-points, 800 eV cutoff): 81 s on 16 vCPUs (Intel Xeon)."]}}